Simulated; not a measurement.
{"formula": "Sr4Th3PuN8", "space_group": "R-3m", "property": "magnetic ground state among collinear orders", "method": {"name": "r²SCAN", "program": "dft", "known_error": "On compounds of Ce, Yb and the actinides in our tests, it told rightly whether a magnet has a net moment or is an antiferromagnet in 29 of 41, and gave moments to 30 of 43 that have no magnetic order."}, "notes": ["The moments are spins alone, and a site's is that within a sphere whose radius is about 0.4 of its atom's shortest bond.", "A label such as N2 counts that element's sites, in the structure's order.", "The values with spin–orbit coupling rest on a further run, with no atom moved and the spins started along c. All the others leave it out. A small change in an actinide's spin doesn't show that the coupling matters little.", "A partly filled 5f shell has several states in r²SCAN, and a calculation can end in one that is up to 0.1 eV per atom above the lowest, with another gap and another ranking of the magnetic orders.", "The moments on plutonium are the spins alone, without the orbital moment, which opposes the spin and is usually as large or larger. The real moments on plutonium, and their order, may be quite different, or they may vanish.", "r²SCAN puts the filled 5f levels of plutonium too high and the empty ones too low, so the real gap may be much wider than r²SCAN's.", "With spin–orbit coupling a gap in r²SCAN is usually too narrow, so it needn't be nearer the real one than the gap without."], "caution": "Some of these results are doubtful; see the notes after them.", "structure": {"cell": {"a": 7.382, "c": 18.185}, "sites": [["Sr", "3a", 0, 0, 0], ["Sr", "9e", 0.5, 0, 0], ["Th", "9d", 0.5, 0, 0.5], ["Pu", "3b", 0, 0, 0.5], ["N", "6c", 0, 0, 0.2369], ["N", "18h", 0.1635, 0.8365, 0.5695]], "relaxed_in": "r²SCAN", "starting_structure": "a calculated one from the Alexandria database"}, "values": {"magnetic_order": "ferromagnetic", "kind_of_order_is_decided_in_this_method": false, "net_moment_μB_per_formula_unit": 4.0, "magnetisation_T": 0.16, "site_moments_μB": {"Pu": 3.74, "N2": -0.05}, "with_spin_orbit": {"sizes_of_spin_moments_μB": {"Pu": 3.53}, "net_spin_moment_μB_per_formula_unit": 3.85}, "without_it_on_the_same_k_points": {"sizes_of_spin_moments_μB": {"Pu": 3.74}, "net_spin_moment_μB_per_formula_unit": 4.0}, "list_of_orders_from_another_structure_or_filling": [{"order": "spins opposed in 2/3 of the Pu–Pu pairs at 7.38 Å and 1/3 at 7.41 Å", "energy_meV_per_magnetic_atom": -18.5}, {"order": "spins opposed in 2/3 of the Pu–Pu pairs at 7.38 Å and 2/3 at 7.41 Å", "energy_meV_per_magnetic_atom": -17.9}, {"order": "spins opposed in none of the Pu–Pu pairs at 7.38 Å and all at 7.41 Å", "energy_meV_per_magnetic_atom": -0.7}, {"order": "parallel spins", "energy_meV_per_magnetic_atom": 0}]}, "ground_state": {"method": "r²SCAN", "program": "dft", "energy_above_hull_meV_per_atom": 18}, "notes_on_the_results": {"notes": ["By their coarse meshes of k-points, the list's energies can be several meV off.", "The runs in the list of orders had another structure, spin state or filling of the orbitals than the ground state, so their energies don't measure the coupling of its spins.", "The magnetic order is undecided, since the lowest states are too close to rank with confidence. One of them has opposed spins and no net moment, and the values are for another.", "This is the lowest state found from four collinear starts. The list's distances and energies, per Pu, are from rougher runs with fewer k-points, on the structure to which parallel spins first relaxed. With the two compared states relaxed and with the full k-points, the best other state lies 0.9 meV per Pu higher. The gap depends on the order: in r²SCAN and on the same k-points, another state, with opposed spins and no net moment, has a gap that is 0.18 eV wider.", "Parallel spins gain 26 meV per Pu by a distortion that changes the crystal's symmetry, to which an opposed order led, and the comparison allows for that. Much of that gain may come from another filling of the f orbitals, and not from the atoms' moves.", "A distortion to a lower symmetry shifts atoms by up to 0.04 Å, which is averaged out in the structure that is given. Before that averaging, Pu has 6 N (2 at 2.40 and 4 at 2.46 Å)."]}}